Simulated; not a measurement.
{"material": "amorphous SiO₂/largely crystalline HfO₂ with an oxide layer of 50% Dy and 50% Hg", "family": "dipole layers between amorphous silica and largely crystalline hafnia", "design": {"dopant": "Hg", "codopant": "Dy", "share": 50}, "added_cations_1e14_per_cm2": {"Dy": 3.63, "Hg": 3.63}, "method": "Learned potentials made this structure. NEP89 quenched the two films, and PET-MAD relaxed them, and then, with every mass set to 25 u, melted the middle of the stack at 5000 K, held it at 3200 K for 4.5 ps, cooled it to 1400 K in 9 ps and then to 100 K, and relaxed it. r²SCAN in our DFT code at 500 eV (PAW, Γ point, dipole correction) then relaxed it for up to 12 steps, towards 0.12 eV/Å. Atoms tagged 0 stayed where the potentials put them, and those tagged 2 moved as one body. The undoped stacks' and crystalline oxides' values were calculated beforehand in our DFT code, with the same PAW files. A threshold shift is the vacuum step of a blank, which is the same stack with a layer of HfO₂, less this stack's. The learned potential is poor for open 4f shells, so it melted Y in place of Dy, and only the DFT relaxation tells the two apart. There Dy is trivalent, with its 4f electrons held in the core, so their levels are left out of the gap.", "check_against_measurements": "This method missed its check: for six elements, differences between mean shifts were 0.32 V off, where 0.25 was allowed and predicting no change gives 0.44. That supports a large change's direction, and not its size. The other quantities are unchecked. Measured with Dy alone, in other stacks: about −0.25 V from a 1 nm cap, of which an unknown share reached the interface (Van Elshocht et al., Journal of Vacuum Science and Technology B 27, 209, 2009). No measured shift was compared for Hg.", "limits": "There is no silicon channel, gate metal or fixed charge, and the layer was put at the interface by hand. The potentials have no explicit long-range electrostatics. PET-MAD's energies favour large dipoles more than r²SCAN's do, so it probably exaggerates differences between layers. The slab's free faces can set its gap. The melt's height is fixed by an assumed volume for each oxide, which the added thickness mostly repeats.", "note": "This is one small glass. Its step scatters from glass to glass by 0.6 to 1.2 V, depending on the layer, so only the mean of many is a prediction. A state's shares are as our DFT code divides it among the atoms, and another division would give other shares.", "caution": "Some of these results are doubtful; see the notes after them.", "zero_of_the_shifts": "The blank only adds HfO₂ to HfO₂, which should shift nothing, yet its vacuum step lies 0.26 ± 0.05 V from that of the stack with no layer, for an unknown cause. So the zero of these shifts is unsure by about that much, and those from the blank were mostly more negative than the measured ones.", "r2SCAN": {"vacuum_step_hafnia_less_silica_eV": -0.552, "slab_gap_eV": 1.176, "highest_filled_state_shares": {"O": 0.92, "Si": 0.0, "Hf": 0.03, "Dy": 0.0, "Hg": 0.05}, "lowest_empty_state_shares": {"O": 0.38, "Si": 0.01, "Hf": 0.01, "Dy": 0.01, "Hg": 0.6}, "threshold_shift_V": -1.225, "largest_force_left_eV_per_angstrom": 0.255, "dopants": {"Dy": {"effective_coordination_number": 5.33, "oxygen_bond_angstrom": 2.249, "share_of_its_oxygens_on_Si": 0.61, "share_of_its_oxygens_on_Hf": 0.44}, "Hg": {"effective_coordination_number": 2.66, "oxygen_bond_angstrom": 2.268, "share_of_its_oxygens_on_Si": 0.6, "share_of_its_oxygens_on_Hf": 0.6}}, "Si_O_Si_bridges": 40, "oxygens_on_one_Si": 16, "O_O_bonds": 1}, "structure_from_the_learned_potentials": {"cell_angstrom": [10.5, 10.5, 30.0], "elements": "O O Si O Si Si Si O O O O Si O O O O O O O Si O Si O Si O Si Si O O Si O Si O O O O O Si O O Si O Si Si O O Si O O O O Si Si O O O Si O Si O O O O O O O O Si O Si Si O O O O O Hf O O Hf Hf Hf O O Hf O O O O O Hf O O Hf Hf Hf Hf O O O O O Hf O Hf O O O Hf O O O O O O O Hf Hf Hf Hf Hf O Hf Hf O O O O O O Hf O O Hf O O O Hf O O Hf O O O O O O O O Dy Hg O O Dy Hg O Dy O Dy Hg O Hg", "tags": "101011100100100101101010100100100100001110111010000001001110011101100010112121111111211222211212121111211221211222221111112121111111211112211111111111111111111111", "positions_angstrom": [[3.141, 1.359, 10.224], [4.858, 1.587, 7.876], [4.996, 6.925, 9.773], [4.294, 5.002, 6.954], [8.293, 0.735, 11.095], [3.636, 1.535, 11.759], [3.093, 9.765, 16.781], [9.667, 4.363, 6.359], [8.791, 8.791, 8.502], [3.637, 2.956, 14.74], [9.619, 6.216, 8.022], [8.195, 3.984, 6.98], [1.096, 8.086, 15.212], [8.882, 0.385, 5.408], [7.023, 5.058, 6.623], [10.026, 4.386, 16.818], [2.601, 3.229, 6.143], [4.246, 3.065, 11.77], [6.307, 3.896, 10.359], [2.325, 1.642, 6.244], [2.604, 1.365, 13.012], [7.65, 1.052, 6.253], [5.225, 8.311, 10.668], [9.894, 7.629, 8.759], [6.22, 9.138, 12.878], [5.708, 5.776, 7.211], [1.197, 8.036, 6.483], [7.392, 7.126, 11.603], [0.794, 8.129, 8.08], [0.125, 5.529, 6.928], [4.559, 5.806, 10.924], [8.999, 10.402, 8.508], [2.305, 1.253, 7.847], [5.773, 4.768, 12.908], [0.942, 1.291, 5.501], [7.701, 0.554, 7.805], [5.988, 5.991, 8.799], [3.509, 1.893, 8.754], [4.664, 0.308, 11.842], [6.922, 10.47, 10.637], [5.215, 4.339, 11.458], [0.524, 9.231, 5.63], [5.76, 9.692, 11.462], [2.643, 1.659, 14.674], [1.762, 2.702, 18.177], [8.339, 3.732, 8.576], [2.544, 7.383, 15.18], [3.242, 3.494, 8.763], [4.696, 9.592, 7.32], [5.389, 7.23, 6.55], [7.774, 2.646, 6.201], [4.857, 0.524, 6.618], [4.173, 8.086, 7.227], [8.751, 4.909, 10.905], [3.883, 7.493, 8.721], [3.593, 0.827, 5.635], [7.912, 3.74, 10.156], [3.107, 0.373, 15.57], [8.833, 6.485, 11.373], [1.544, 5.079, 7.588], [6.196, 0.616, 5.72], [8.206, 2.362, 10.984], [5.66, 2.984, 16.856], [9.83, 7.29, 10.339], [0.556, 6.672, 5.862], [9.391, 0.374, 9.976], [1.164, 2.07, 15.249], [10.387, 0.167, 5.988], [2.803, 8.039, 6.367], [2.924, 4.26, 7.358], [8.425, 4.116, 16.605], [10.269, 0.291, 7.598], [5.105, 2.804, 21.666], [8.688, 0.994, 21.684], [6.251, 4.524, 22.769], [4.359, 2.641, 17.446], [1.976, 6.27, 23.746], [5.124, 6.356, 21.301], [8.611, 2.504, 16.263], [1.254, 6.3, 20.224], [6.512, 7.597, 16.637], [0.137, 2.387, 17.024], [9.775, 0.563, 17.25], [8.597, 7.933, 21.711], [9.662, 1.022, 23.523], [7.474, 3.038, 20.229], [0.541, 0.547, 20.107], [6.25, 1.023, 22.776], [8.448, 2.771, 23.87], [3.306, 8.022, 23.707], [7.139, 6.276, 22.15], [5.227, 6.18, 17.246], [2.329, 5.854, 15.792], [1.977, 9.767, 23.749], [4.247, 8.118, 21.919], [7.14, 2.773, 22.151], [1.345, 2.424, 20.11], [8.446, 6.266, 23.866], [7.452, 5.98, 20.173], [2.637, 6.022, 18.85], [8.748, 9.616, 15.287], [1.043, 8.226, 20.396], [9.663, 4.522, 23.51], [3.546, 8.325, 16.14], [7.726, 0.596, 16.183], [3.302, 1.02, 23.696], [0.225, 2.764, 22.807], [9.602, 9.175, 18.88], [7.14, 9.774, 22.154], [8.704, 4.524, 21.794], [2.655, 6.18, 21.824], [8.445, 9.768, 23.876], [0.224, 6.269, 22.81], [0.224, 9.768, 22.819], [6.249, 8.024, 22.777], [0.937, 4.517, 24.583], [4.26, 4.539, 21.91], [4.218, 1.022, 21.735], [5.88, 10.122, 18.834], [9.027, 4.451, 19.754], [5.958, 3.02, 18.888], [9.855, 6.326, 19.375], [9.662, 8.022, 23.519], [8.313, 7.733, 19.442], [3.304, 4.524, 23.695], [3.668, 8.138, 19.935], [9.813, 2.545, 19.084], [2.788, 9.714, 21.897], [3.366, 7.15, 13.792], [2.92, 1.064, 20.169], [4.641, 6.472, 19.124], [5.233, 9.768, 21.229], [0.936, 1.022, 24.592], [9.106, 0.541, 19.455], [0.571, 4.338, 20.394], [7.697, 4.265, 18.052], [4.754, 4.466, 19.658], [1.975, 2.769, 23.744], [0.935, 8.016, 24.591], [7.545, 9.737, 20.135], [2.164, 9.681, 19.708], [8.346, 7.431, 17.339], [7.332, 1.014, 18.211], [2.609, 2.979, 21.799], [1.68, 9.599, 17.614], [6.856, 1.47, 14.619], [6.195, 7.987, 18.869], [5.386, 1.321, 19.766], [3.988, 10.092, 18.087], [5.877, 3.341, 14.682], [9.672, 4.713, 13.75], [6.345, 9.643, 16.794], [9.526, 6.693, 12.851], [5.385, 7.047, 13.036], [1.892, 4.563, 14.013], [7.607, 4.71, 15.353], [8.258, 8.582, 13.463], [8.773, 0.206, 12.532], [10.214, 8.827, 16.764], [3.035, 4.408, 17.203], [6.761, 7.383, 14.684], [9.289, 2.11, 13.626]]}, "structure_after_r2SCAN": {"cell_angstrom": [10.5, 10.5, 30.0], "elements": "O O Si O Si Si Si O O O O Si O O O O O O O Si O Si O Si O Si Si O O Si O Si O O O O O Si O O Si O Si Si O O Si O O O O Si Si O O O Si O Si O O O O O O O O Si O Si Si O O O O O Hf O O Hf Hf Hf O O Hf O O O O O Hf O O Hf Hf Hf Hf O O O O O Hf O Hf O O O Hf O O O O O O O Hf Hf Hf Hf Hf O Hf Hf O O O O O O Hf O O Hf O O O Hf O O Hf O O O O O O O O Dy Hg O O Dy Hg O Dy O Dy Hg O Hg", "tags": "101011100100100101101010100100100100001110111010000001001110011101100010112121111111211222211212121111211221211222221111112121111111211112211111111111111111111111", "positions_angstrom": [[3.24, 1.339, 10.238], [4.858, 1.587, 7.876], [5.028, 6.936, 9.78], [4.294, 5.002, 6.954], [8.527, 0.746, 11.092], [3.881, 1.525, 11.72], [3.703, 9.586, 16.79], [9.667, 4.363, 6.359], [8.791, 8.791, 8.502], [4.378, 2.635, 14.726], [9.619, 6.216, 8.022], [8.195, 3.984, 6.98], [1.62, 7.67, 15.338], [8.882, 0.385, 5.408], [7.023, 5.058, 6.623], [10.729, 4.297, 16.73], [2.601, 3.229, 6.143], [4.364, 3.094, 11.716], [6.438, 3.93, 10.384], [2.325, 1.642, 6.244], [2.974, 1.245, 13.041], [7.65, 1.052, 6.253], [5.413, 8.319, 10.611], [9.894, 7.629, 8.759], [6.491, 9.136, 12.852], [5.708, 5.776, 7.211], [1.197, 8.036, 6.483], [7.594, 7.101, 11.601], [0.794, 8.129, 8.08], [0.125, 5.529, 6.928], [4.702, 5.828, 10.986], [8.999, 10.402, 8.508], [2.305, 1.253, 7.847], [6.018, 4.708, 12.931], [0.942, 1.291, 5.501], [7.701, 0.554, 7.805], [5.988, 5.991, 8.799], [3.509, 1.893, 8.754], [5.008, 0.385, 11.704], [7.232, 10.367, 10.631], [5.358, 4.357, 11.5], [0.524, 9.231, 5.63], [6.007, 9.657, 11.426], [3.252, 1.5, 14.676], [2.464, 2.548, 18.175], [8.339, 3.732, 8.576], [3.145, 7.244, 15.122], [3.242, 3.494, 8.763], [4.696, 9.592, 7.32], [5.389, 7.23, 6.55], [7.774, 2.646, 6.201], [4.857, 0.524, 6.618], [4.173, 8.086, 7.227], [8.929, 4.882, 10.893], [3.883, 7.493, 8.721], [3.593, 0.827, 5.635], [8.023, 3.736, 10.17], [3.567, 0.161, 15.552], [9.021, 6.458, 11.359], [1.544, 5.079, 7.588], [6.196, 0.616, 5.72], [8.33, 2.367, 11.015], [6.432, 2.704, 16.823], [9.96, 7.308, 10.329], [0.556, 6.672, 5.862], [9.555, 0.438, 9.905], [1.821, 2.096, 15.271], [10.387, 0.167, 5.988], [2.803, 8.039, 6.367], [2.924, 4.26, 7.358], [9.102, 4.038, 16.58], [10.269, 0.291, 7.598], [5.845, 2.666, 21.665], [9.418, 0.854, 21.666], [6.983, 4.39, 22.769], [5.111, 2.492, 17.431], [2.708, 6.136, 23.746], [5.865, 6.223, 21.297], [9.292, 2.428, 16.263], [1.992, 6.166, 20.227], [7.195, 7.483, 16.646], [0.78, 2.262, 17.105], [10.44, 0.441, 17.159], [9.324, 7.802, 21.695], [10.394, 0.887, 23.524], [8.208, 2.906, 20.228], [1.244, 0.426, 20.091], [6.982, 0.889, 22.776], [9.18, 2.637, 23.87], [4.038, 7.888, 23.707], [7.871, 6.142, 22.151], [5.936, 6.053, 17.245], [3.347, 5.625, 15.546], [2.709, 9.633, 23.75], [4.973, 7.979, 21.93], [7.872, 2.638, 22.151], [2.089, 2.28, 20.128], [9.178, 6.132, 23.866], [8.17, 5.854, 20.16], [3.368, 5.896, 18.818], [9.35, 9.518, 15.235], [1.737, 8.079, 20.433], [10.395, 4.388, 23.511], [4.125, 8.15, 16.128], [8.403, 0.512, 16.21], [4.034, 0.885, 23.697], [0.957, 2.63, 22.808], [10.285, 9.069, 18.866], [7.872, 9.639, 22.154], [9.432, 4.398, 21.793], [3.397, 6.052, 21.818], [9.177, 9.633, 23.877], [0.956, 6.135, 22.81], [0.956, 9.633, 22.819], [6.981, 7.889, 22.778], [1.669, 4.383, 24.584], [5.003, 4.398, 21.927], [4.95, 0.889, 21.747], [6.559, 9.988, 18.837], [9.752, 4.342, 19.768], [6.711, 2.862, 18.879], [10.582, 6.205, 19.369], [10.394, 7.888, 23.52], [9.043, 7.615, 19.448], [4.036, 4.389, 23.696], [4.387, 7.998, 19.929], [10.512, 2.423, 19.069], [3.514, 9.574, 21.898], [3.766, 7.333, 13.652], [3.637, 0.913, 20.177], [5.395, 6.349, 19.145], [5.958, 9.632, 21.229], [1.668, 0.888, 24.593], [9.787, 0.42, 19.51], [1.299, 4.207, 20.379], [8.431, 4.167, 18.048], [5.504, 4.325, 19.639], [2.708, 2.634, 23.744], [1.667, 7.882, 24.591], [8.243, 9.603, 20.136], [2.847, 9.529, 19.739], [9.037, 7.298, 17.315], [8.057, 0.894, 18.239], [3.343, 2.851, 21.793], [2.318, 9.409, 17.65], [7.605, 1.428, 14.565], [6.908, 7.86, 18.854], [6.095, 1.189, 19.753], [4.679, 9.944, 18.024], [6.452, 3.237, 14.676], [9.968, 4.695, 13.611], [7.052, 9.542, 16.807], [9.768, 6.664, 12.808], [5.769, 7.008, 13.069], [1.937, 4.369, 14.675], [8.214, 4.626, 15.366], [8.584, 8.62, 13.433], [9.127, 0.227, 12.487], [10.823, 8.694, 16.746], [3.809, 4.275, 17.344], [7.232, 7.356, 14.66], [9.717, 2.062, 13.617]]}, "notes_on_the_results": {"known_limit": "Where our DFT code holds a lanthanide's 4f shell in the core, it uses pslibrary's PAW files with an added f projector. That projector was set by agreement with VASP, so a repeat in VASP isn't wholly independent. "}, "run_times": ["melt and quench of 2 cells with the learned potential PET-MAD, 64 runs (162 atoms): 2,277 to 5,205 s each on 4 vCPUs (AMD EPYC, Intel Xeon).", "r²SCAN relaxation in our DFT code, 122 runs (162 atoms): 187 to 1,549 s each on 16 vCPUs (AMD EPYC, Intel Xeon).", "HSE06 single point in our DFT code, 3 runs (162 atoms): 560 to 1,473 s each on 16 vCPUs (AMD EPYC, Intel Xeon)."]}